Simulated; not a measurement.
{"formula": "Rb2GeVF6", "space_group": "Fm-3m", "property": "refractive index and optical absorption", "method": {"name": "r²SCAN+U by independent particles, moved to HSE06's gap, without excitons, local fields, phonons or spin–orbit coupling", "program": "dft", "known_error": "We have no test on magnets, and in our tests on 54 other crystals with direct gaps over 1.2 eV, it missed the refractive index measured below the gap by 3% on average."}, "notes": ["In a magnet one shift for all transitions is crude, and those within an ion's own shell, which colour many such crystals, are missing.", "The onsets share the error of HSE06's gap. In our tests on 44 magnetic insulators of 3d metals, HSE06 missed the measured gap, mostly an edge of absorption, by 0.7 eV on average, and was usually too wide.", "Coordinates of k are in the reciprocal axes of the conventional cell.", "The remaining notes are on the crystal's structure and ground state.", "In our tests on five chlorides and bromides, the gap in r²SCAN with a U was up to 1.5 eV too narrow. We have tested no fluoride, whose gap may be several eV too narrow.", "r²SCAN+U can choose the wrong magnetic order, or give one to a crystal that really has none."], "caution": "The crystal's structure or ground state is in some doubt; see the notes after the results.", "values": {"refractive_index_at_long_wavelengths": 1.63, "electronic_permittivity": 2.65, "refractive_index_at_589_nm": 1.65, "abbe_number": 32, "onset_of_direct_absorption_at_1_per_μm_eV": 3.62, "onset_above_band_gap_eV": 0.08, "onset_of_direct_absorption_at_10_per_μm_eV": 6.28, "direct_absorption_at_589_nm_per_μm": 0, "efficiency_of_an_ideal_solar_cell_0.5_μm_thick_by_direct_absorption_percent": 0.8}, "structure": {"cell": {"a": 8.611}, "sites": [["Rb", "8c", 0.25, 0.25, 0.25], ["Ge", "4a", 0, 0, 0], ["V", "4b", 0.5, 0.5, 0.5], ["F", "24e", 0.2577, 0, 0]], "relaxed_in": "r²SCAN+U (U = 1 eV on V)", "starting_structure": "a calculated one from the Alexandria database"}, "ground_state": {"method": "r²SCAN+U", "program": "dft", "energy_above_hull_meV_per_atom": 171, "magnetic_order": "ferromagnetic", "kind_of_order_is_decided_in_this_method": false}, "notes_on_the_results": {"notes": ["Every transition is moved up by 0.95 eV, which makes the least direct gap 3.61 eV, as in HSE06. The band gap in HSE06 is 3.54 eV, and without phonons nothing is absorbed between the two.", "The transition across r²SCAN+U's least direct gap, at a point near k = (0.47, 0, 0), is weak: its Kane energy 2|p|²/m is 0.13 eV, as a mean over polarisations. That is summed over the 2 transitions within about 0.03 eV of the lowest. The first transition at that point whose mean Kane energy is 1 eV or more lies 2.84 eV higher.", "Up to 11 eV, the mean ε₂, smoothed by 0.1 eV, has peaks of 0.39 at 4.0 eV, 5.1 at 6.6 eV, 2.3 at 9.3 eV and 2.9 at 10.6 eV.", "The remaining notes are on the crystal's structure and ground state.", "The magnetic order is undecided, since the lowest states are too close to rank with confidence.", "The gap depends on the order: in r²SCAN+U and on the same k-points, another state, with opposed spins and no net moment, has a gap that is 0.13 eV wider."]}, "run_times": {"this_property": ["HSE06 single point with band energies (10 atoms, 4×4×4 k-mesh, bands at 1 k-point, spin-polarised): 15 s on 16 vCPUs (Intel Xeon).", "r²SCAN+U single point with independent-particle optics (10 atoms, 6×6×6 k-mesh, 84 bands, k·p interpolation between the k-points, spin-polarised): 17 s on 4 vCPUs (AMD EPYC).", "r²SCAN+U single point with independent-particle optics (10 atoms, 6×6×6 k-mesh, 1 k-point for the optics, 23 empty bands, spin-polarised): 29 s on 4 vCPUs (Intel Xeon).", "Together these used 7.1 vCPU-minutes."]}}